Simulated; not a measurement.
{"formula": "K4Cu2SbAs", "space_group": "Amm2", "property": "refractive index and optical absorption", "method": {"name": "r²SCAN+rVV10 by independent particles, moved to HSE06's gap, without excitons, local fields, phonons or spin–orbit coupling", "program": "dft", "known_error": "In our tests on 54 crystals with direct gaps over 1.2 eV, it missed the refractive index measured below the gap by 3% on average, while Abbe numbers were about a quarter too high, and absorption near the edge was often only half the measured."}, "notes": ["If p, d or f levels of Sb form a band edge, spin–orbit coupling mixes them, which can brighten a weak or forbidden transition, though not one that parity forbids, and can shrink the spread between polarisations.", "The onsets share the error of HSE06's gap. In our tests on 80 compounds of Cu or Ag, HSE06 missed the measured gap by 0.35 eV on average, and was usually too narrow.", "The remaining notes are on the crystal's structure and ground state.", "The gap in r²SCAN+rVV10 is typically 20 to 30% too narrow, by our tests."], "caution": "Some of these results are doubtful; see the notes after them.", "structure": {"cell": {"a": 6.077, "b": 10.22, "c": 7.599}, "sites": [["K", "4d", 0, 0.1609, 0], ["K", "4e", 0.5, 0.1741, 0.3082], ["Cu", "4c", 0.2832, 0, 0.6721], ["Sb", "2a", 0, 0, 0.4326], ["As", "2b", 0.5, 0, 0.9217]], "relaxed_in": "r²SCAN+rVV10", "starting_structure": "a calculated one from the Open Quantum Materials Database"}, "values": {"refractive_index_at_long_wavelengths": 2.51, "electronic_permittivity": 6.28, "refractive_index_at_589_nm": 2.99, "refractive_index_at_589_nm_by_polarisation": {"along a": 3.24, "along b": 2.6, "along c": 3.11}, "birefringence_at_long_wavelengths": 0.37, "birefringence_at_589_nm": 0.64, "abbe_number": null, "onset_of_direct_absorption_at_1_per_μm_eV": 2.24, "onset_above_band_gap_eV": 0.5, "onset_of_direct_absorption_at_10_per_μm_eV": 2.62, "direct_absorption_at_589_nm_per_μm": 0.55, "efficiency_of_an_ideal_solar_cell_0.5_μm_thick_by_direct_absorption_percent": 15.8}, "ground_state": {"method": "r²SCAN+rVV10", "program": "dft", "energy_above_hull_meV_per_atom": 12, "magnetic_order": "none"}, "notes_on_the_results": {"notes": ["Every transition is moved up by 0.52 eV, which makes the least direct gap 1.90 eV, as in HSE06. The band gap in HSE06 is 1.74 eV, and without phonons nothing is absorbed between the two.", "The transition across r²SCAN+rVV10's least direct gap, at Γ, is weak: its Kane energy 2|p|²/m is 0.24 eV, as a mean over polarisations (0.00 along a, 0.73 along b and 0.00 along c). The first transition at that point whose mean Kane energy is 1 eV or more lies 0.48 eV higher.", "Direct absorption that is under 1 per μm, but can still matter in a thick piece, begins at the least direct gap of 1.90 eV.", "Some polarisation reaches 1 per μm at 1.95 eV, and at 2.39 eV all of them do, a spread of 0.43 eV. By axis, it is first reached at 2.34 eV along a, 1.95 eV along b and 2.39 eV along c.", "Up to 9 eV, the mean ε₂, smoothed by 0.1 eV, has peaks of 9.8 at 2.9 eV and 10 at 3.8 eV.", "Light of 589 nm lies above the direct gap, so the index there is the real part of a complex one, which we haven't tested and which can change fast with the wavelength. The mean index rises by 0.7055 from 656 to 486 nm, for an Abbe number of 2.8, which doesn't count, since the crystal absorbs at or near those wavelengths.", "Sunlight (AM1.5G) offers 21.2 mA/cm² above the band gap of 1.74 eV, of which a film 500 nm thick on a mirror, with no reflection at its front, absorbs 12.0 by direct transitions. With only the radiative loss of a perfect absorber with that gap, a film's efficiency would be 15.8%."]}, "run_times": {"this_property": ["HSE06 single point with band energies (8 atoms, 105 k-points, bands at 5 k-points): 21 s on 16 vCPUs (AMD EPYC).", "r²SCAN+rVV10 single point with independent-particle optics (8 atoms, 72 k-points, 36-point k-mesh for the optics, 94 bands, k·p interpolation between the k-points): 39 s on 4 vCPUs (Intel Xeon).", "r²SCAN+rVV10 single point with independent-particle optics (8 atoms, 72 k-points, 1 k-point for the optics, 14 empty bands): 30 s on 4 vCPUs (Intel Xeon).", "Together these used 10 vCPU-minutes."]}}